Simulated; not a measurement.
{"molecule": "RhCl", "what": "How rhodium monochloride ionises, takes up an electron and breaks into ions, in the gas", "formula": "ClRh", "about": "Each species is calculated as one molecule in vacuum, in its lowest form found. Molecules are chosen to fill series, and some have never been made.", "series": ["The ions of MCl, in the gas", "The ions of RhX, in the gas", "The ions of RhHₙCl, in the gas", "The ions of RhFₙCl, in the gas", "The ions of RhClₙ, in the gas", "The ions of RhClBrₙ, in the gas", "The ions of RhCl(CO)ₙ, in the gas", "The ions of RhCl(PF3)ₙ, in the gas", "Ions by the loss of Cl from MCl, in the gas", "Ions by the loss of X from RhX, in the gas", "Ions by the loss of Cl from RhHₙCl, in the gas", "Ions by the loss of Cl from RhFₙCl, in the gas", "Ions by the loss of Cl from RhClₙ, in the gas", "Ions by the loss of Cl from RhClBrₙ, in the gas", "Ions by the loss of Cl from RhCl(CO)ₙ, in the gas", "Ions by the loss of Cl from RhCl(PF3)ₙ, in the gas"], "method": {"program": "PySCF 2.15.1, with density fitting. Our own code converges most of its orbitals, by direct minimisation, moves the atoms, and does some of its sums in a faster order.", "structures": "Relaxed in ωB97X-D3(BJ) and def2-TZVP (def2-SVP on C and H past 12 atoms), with core potentials beyond Kr, and with diffuse s and p functions for an anion. Differences of its forces gave the harmonic vibrations. Hirshfeld's charges and spins rest on spherical, spin-restricted Hartree–Fock atoms in their ground configurations, with fractional fillings.", "search": "A neutral's shapes, conformers and spins were searched with the learned potential OrbMol-v2, and then with DFT. Each ion was relaxed in its likely spins, first in def2-SVP, from the neutral's structure, from forms that the potential proposed and, with up to 8 atoms, from stretched and bent ones. It's the lowest form that any start reached, even if its bonds changed. Other isomers weren't searched for, and may lie lower.", "energies": "Differences of single points on those structures, with all electrons and scalar relativity (X2C), in x2c-TZVPPall with diffuse s, p and d functions (on H, x2c-TZVPall with a diffuse s). Each electronic state is the lowest found in ωB97X-D3(BJ), and the other methods start from it. Open shells are unrestricted, and so is a singlet where that was found to lower it. The main method is ωB97M-V, whose VV10 term is added after convergence, and B2GP-PLYP is a double hybrid. Each species has the spin that is lowest in ωB97M-V, unless all three other functionals put another lower. PBE0, and r²SCAN more so, tend to spread a hole or an extra electron too widely, which makes such ions too stable. An anion counts only if it holds its electron, in ωB97M-V and at its own structure, since the energy of one that doesn't depends on the basis.", "CCSD(T)": "On BHandHLYP's determinant of the same state, in x2c-QZVPPall with diffuse s to f functions (on H, x2c-TZVPPall with diffuse s and p). The empty orbitals are cut to the natural ones with fillings over about 10⁻⁴, and MP2 adds the rest. The valence is correlated, with the outer core of groups 1 to 12 and the filled d shell of groups 13 and 14. It isn't extrapolated to a complete basis.", "shared_terms": "Every method's value includes the same spin–orbit shift, from two-component X2C with Boettger's screening, in a split-valence basis, with 30% exact and 70% non-collinear Slater exchange, whose spin part is scaled where a transition metal's spin would otherwise change. In tests that scaling itself lowered a state by up to 0.14 eV (2% of an ionisation energy), and which states had it isn't recorded. The shift can also miss much of a degenerate level's lowering, which matters most in small radicals of heavy metals. Adiabatic values and thresholds are for 0 K, with the same unscaled zero-point energies. Vertical ones have none. An affinity is positive where the anion lies below the neutral.", "neutrals_whose_search_was_refined_in_PBE0-D3(BJ)_in_dft": ["RhCl"]}, "checks_against_measurements": ["On 24 measured vertical ionisation energies of transition metals' compounds (d⁰ and d¹⁰ halides and oxides, metallocenes and two carbonyls), ωB97M-V is off by a mean of 0.22 eV (2.3%), which passes the limit of 5% that was set beforehand, as do its trends. It had no case like this one, so this counts as unchecked.", "On 23 measured adiabatic ionisation energies of transition metals' compounds (small oxides, carbonyls, Cp compounds and three monofluorides), ωB97M-V is off by a mean of 0.22 eV (2.9%), which passes the limit of 5% that was set beforehand, as do its trends. It had no case like this one, so this counts as unchecked.", "On 36 measured adiabatic electron affinities of transition metals' compounds (mostly oxides and carbonyls, with only two halides), ωB97M-V is off by a mean of 0.20 eV (9.8%), which passes the limit of 12% that was set beforehand, as do its trends. It had no case like this one, so this counts as unchecked.", "On 14 measured vertical detachment energies (two thirds of them of metal halides' closed-shell anions), ωB97M-V is off by a mean of 0.13 eV (2.7%), but that is too few to judge. It gave no value for 1 more. Its mean signed error is -2.0%, and its largest is 0.22 eV. Its differences between related molecules are 17% off, and 5 of the 5 that are clearly not zero have the right sign. The other methods' mean errors are PBE0-D3(BJ) 11.1% on 14, r²SCAN-D4 15.0% on 14, B2GP-PLYP-D3(BJ) 5.4% on 14, CCSD(T) 1.2% on 14.", "On 16 measured thresholds of dissociative ionisation (of halomethanes, three hydrides and three carbonyls), ωB97M-V is off by a mean of 0.25 eV (2.1%), which passes the limit of 3% that was set beforehand, as do its trends. It had no case like this one, so this counts as unchecked.", "Vertical affinities and the other thresholds have no check of their own."], "check_of_the_search": "120 of these molecules, of up to 25 atoms, were drawn at random and calculated again from other starts, with twice the search. Of 63 main-group ones, 59 kept their ionisation energies and adiabatic affinity within 0.05 eV (about 0.5% of an ionisation energy), and in 1 a value changed by over 0.2 eV or only one search found the ion. Of 57 with a transition metal, 54 kept their ionisation energies and adiabatic affinity within 0.05 eV (about 0.5% of an ionisation energy), and in none a value changed by over 0.2 eV or only one search found the ion.", "check_in_a_second_code": "Psi4 1.11 repeated ωB97M-V's single points for 56 small molecules drawn at random, from its own first guess and with no search for the electronic state. Of 99 adiabatic ionisation energies and affinities, 88 agree within 0.02 eV (about 0.2% of an ionisation energy, or 1% of an affinity), and 9 differ by over 0.1 eV. In 8 of those Psi4's total energies are the higher, as they would be if it stopped in a higher state. The median difference is 0.3 meV. ", "doubts": ["One determinant may give only part of the spin–orbit lowering of the free Rh, so thresholds that produce it may be too high.", "One determinant may give only part of the spin–orbit lowering of the free Rh⁺, so thresholds that produce it may be too high.", "One determinant may give only part of the spin–orbit lowering of the free Rh⁻, so thresholds that produce it may be too high.", "Some of these results are doubtful; see the notes after them."], "ionisation": {"vertical_ionisation_energy": {"eV": {"ωB97M-V": 9.14, "PBE0-D3(BJ)": 9.0, "r²SCAN-D4": 8.88, "B2GP-PLYP-D3(BJ)": 9.08, "CCSD(T)": 9.07}, "agreement": "They agree on its sign, and span 0.26 eV (3% of ωB97M-V's).", "of_which_eV": {"spin–orbit": -0.1}}, "adiabatic_ionisation_energy": {"eV": {"ωB97M-V": 9.02, "PBE0-D3(BJ)": 8.91, "r²SCAN-D4": 8.78, "B2GP-PLYP-D3(BJ)": 9.05, "CCSD(T)": 8.95}, "agreement": "They agree on its sign, and span 0.27 eV (3% of ωB97M-V's).", "of_which_eV": {"zero-point": 0.01, "spin–orbit": -0.04}}, "the_ion's_relaxation_from_the_neutral's_structure_in_ωB97M-V_eV": -0.19, "the_orbital_that_is_emptied_in_ωB97M-V": {"percent_on": {"Rh 4d": 50, "Cl 3p": 49}, "rms_radius_Å": 1.6, "without_that_electron_it_is_a": "quartet"}}, "attachment": {"vertical_electron_affinity": {"eV": {"ωB97M-V": 1.44, "PBE0-D3(BJ)": 1.43, "r²SCAN-D4": 1.57, "B2GP-PLYP-D3(BJ)": 1.32, "CCSD(T)": 1.51}, "agreement": "They agree on its sign, and span 0.25 eV (17% of ωB97M-V's).", "of_which_eV": {"spin–orbit": 0.01}}, "adiabatic_electron_affinity": {"eV": {"ωB97M-V": 1.52, "PBE0-D3(BJ)": 1.5, "r²SCAN-D4": 1.64, "B2GP-PLYP-D3(BJ)": 1.41, "CCSD(T)": 1.58}, "agreement": "They agree on its sign, and span 0.23 eV (15% of ωB97M-V's).", "of_which_eV": {"zero-point": 0.01, "spin–orbit": 0.08}}, "anion's_vertical_detachment_energy": {"eV": {"ωB97M-V": 1.52, "PBE0-D3(BJ)": 1.52, "r²SCAN-D4": 1.66, "B2GP-PLYP-D3(BJ)": 1.42, "CCSD(T)": 1.6}, "agreement": "They agree on its sign, and span 0.24 eV (16% of ωB97M-V's).", "of_which_eV": {"spin–orbit": 0.07}}, "the_ion's_relaxation_from_the_neutral's_structure_in_ωB97M-V_eV": -0.01, "the_extra_electron's_orbital_in_the_relaxed_anion_in_ωB97M-V": {"percent_on": {"Rh 5s": 60, "Rh 4d": 38}, "rms_radius_Å": 1.9, "without_that_electron_it_is_a": "triplet"}}, "breaking": {"a_threshold_is": "The least energy that an electron has to bring, for two parts at rest in their lowest forms. An ion can appear later than that, since no barrier or rate of breaking is calculated, and attachment happens only at the molecule's resonances, which aren't calculated either. A negative threshold means that the step gives out energy. To break a bond into neutrals or an ion pair, an electron usually has to excite the molecule first, which can take several eV more than the energy given. Only the breaks that are listed were calculated, and another, such as one within a ligand or the loss of H2 or HX, may need less.", "breaks": [{"parts": [{"species": "Rh", "name": "rhodium atom", "spins": {"Rh": "quartet", "Rh⁺": "triplet", "Rh⁻": "triplet"}, "in_ωB97M-V_eV": {"adiabatic ionisation energy": 7.11, "adiabatic electron affinity": 1.0}}, {"species": "Cl", "name": "chlorine atom", "spins": {"Cl": "doublet", "Cl⁺": "triplet", "Cl⁻": "singlet"}, "in_ωB97M-V_eV": {"adiabatic ionisation energy": 12.99, "adiabatic electron affinity": 3.59}}], "thresholds": [{"bond dissociation energy at 0 K": "RhCl → Rh + Cl", "eV": {"ωB97M-V": 3.73, "PBE0-D3(BJ)": 3.51, "r²SCAN-D4": 3.57, "B2GP-PLYP-D3(BJ)": 3.47, "CCSD(T)": 3.47}, "agreement": "They agree on its sign, and span 0.26 eV (7% of ωB97M-V's).", "of_which_eV": {"zero-point": -0.02, "spin–orbit": -0.03}}, {"dissociative ionisation": "e⁻ + RhCl → Rh⁺ + Cl + 2 e⁻", "eV": {"ωB97M-V": 10.84, "PBE0-D3(BJ)": 11.04, "r²SCAN-D4": 11.28, "B2GP-PLYP-D3(BJ)": 10.87, "CCSD(T)": 10.9}, "agreement": "They agree on its sign, and span 0.44 eV (4% of ωB97M-V's).", "of_which_eV": {"zero-point": -0.02, "spin–orbit": -0.04}, "dissociation_energy_of_RhCl⁺_into_these_in_ωB97M-V_eV": 1.82}, {"dissociative ionisation": "e⁻ + RhCl → Rh + Cl⁺ + 2 e⁻", "eV": {"ωB97M-V": 16.72, "PBE0-D3(BJ)": 16.49, "r²SCAN-D4": 16.6, "B2GP-PLYP-D3(BJ)": 16.36, "CCSD(T)": 16.37}, "agreement": "They agree on its sign, and span 0.36 eV (2% of ωB97M-V's).", "of_which_eV": {"zero-point": -0.02, "spin–orbit": -0.01}, "dissociation_energy_of_RhCl⁺_into_these_in_ωB97M-V_eV": 7.7}, {"dissociative attachment": "e⁻ + RhCl → Rh⁻ + Cl", "eV": {"ωB97M-V": 2.73, "PBE0-D3(BJ)": 2.6, "r²SCAN-D4": 2.56, "B2GP-PLYP-D3(BJ)": 2.5, "CCSD(T)": 2.33}, "agreement": "They agree on its sign, and span 0.40 eV (15% of ωB97M-V's).", "of_which_eV": {"zero-point": -0.02, "spin–orbit": -0.04}, "dissociation_energy_of_RhCl⁻_into_these_in_ωB97M-V_eV": 4.24}, {"dissociative attachment": "e⁻ + RhCl → Rh + Cl⁻", "eV": {"ωB97M-V": 0.14, "PBE0-D3(BJ)": -0.01, "r²SCAN-D4": 0.0, "B2GP-PLYP-D3(BJ)": -0.04, "CCSD(T)": -0.06}, "agreement": "They disagree on its sign, and span 0.20 eV (143% of ωB97M-V's).", "of_which_eV": {"zero-point": -0.02, "spin–orbit": 0.01}, "dissociation_energy_of_RhCl⁻_into_these_in_ωB97M-V_eV": 1.66}, {"ion pair": "e⁻ + RhCl → Rh⁺ + Cl⁻ + e⁻", "eV": {"ωB97M-V": 7.25, "PBE0-D3(BJ)": 7.52, "r²SCAN-D4": 7.71, "B2GP-PLYP-D3(BJ)": 7.36, "CCSD(T)": 7.38}, "agreement": "They agree on its sign, and span 0.46 eV (6% of ωB97M-V's).", "of_which_eV": {"zero-point": -0.02, "spin–orbit": 0.0}}]}], "notes": ["In ωB97M-V the lowest dissociative ionisation here is e⁻ + RhCl → Rh⁺ + Cl + 2 e⁻, at 10.84 eV. It's the lowest in the other methods too.", "In ωB97M-V the lowest dissociative attachment here is e⁻ + RhCl → Rh + Cl⁻, at 0.14 eV. It's the lowest in the other methods too."]}, "structures": [{"species": "RhCl", "spin": "triplet", "⟨S²⟩_in_ωB97M-V": 2.0, "spins_relaxed": ["singlet", "triplet"], "electronic_energies_of_other_low_spins_over_this_one_eV": {"singlet": {"ωB97M-V": 0.25, "PBE0-D3(BJ)": 0.29, "r²SCAN-D4": 0.36, "B2GP-PLYP-D3(BJ)": 0.33, "note": "This is a mixture of spins (⟨S²⟩ is 0.87 in ωB97M-V), so the pure singlet's gap may differ much. It's probably about twice as large."}}, "in_ωB97X-D3(BJ)": {"parts": [{"part": "Rh", "count": 1, "Hirshfeld_charge_e": 0.39, "Hirshfeld_spin": 1.94}, {"part": "Cl", "count": 1, "distances_Å": {"Rh–Cl": 2.271}, "Hirshfeld_charge_e": -0.39, "Hirshfeld_spin": 0.06}], "zero_point_energy_eV": 0.022, "harmonic_wavenumbers_cm⁻¹": "355", "atoms_Å": "Rh 0.000 0.000 0.000; Cl -1.465 -1.681 -0.433"}}, {"species": "RhCl⁺", "spin": "quartet", "⟨S²⟩_in_ωB97M-V": 3.76, "spins_relaxed": ["doublet", "quartet"], "electronic_energies_of_other_low_spins_over_this_one_eV": {"doublet": {"ωB97M-V": 0.43, "PBE0-D3(BJ)": 0.44, "r²SCAN-D4": 0.44, "B2GP-PLYP-D3(BJ)": 0.43, "note": "This is a mixture of spins (⟨S²⟩ is 1.36 in ωB97M-V), so the pure doublet's gap may differ much."}}, "starts_relaxed": {"by DFT": 8}, "in_ωB97X-D3(BJ)": {"parts": [{"part": "Rh", "count": 1, "Hirshfeld_charge_e": 0.94, "Hirshfeld_spin": 2.41}, {"part": "Cl", "count": 1, "distances_Å": {"Rh–Cl": 2.124}, "Hirshfeld_charge_e": 0.06, "Hirshfeld_spin": 0.59}], "zero_point_energy_eV": 0.028, "harmonic_wavenumbers_cm⁻¹": "448", "atoms_Å": "Rh 0.000 0.000 0.000; Cl -1.335 -1.609 -0.374"}}, {"species": "RhCl⁻", "spin": "doublet", "⟨S²⟩_in_ωB97M-V": 1.0, "spins_relaxed": ["doublet", "quartet"], "electronic_energies_of_other_low_spins_over_this_one_eV": {"quartet": {"ωB97M-V": 0.23, "PBE0-D3(BJ)": 0.07, "r²SCAN-D4": 0.11, "B2GP-PLYP-D3(BJ)": 0.0}}, "starts_relaxed": {"by DFT": 8}, "in_ωB97X-D3(BJ)": {"parts": [{"part": "Rh", "count": 1, "Hirshfeld_charge_e": -0.46, "Hirshfeld_spin": 0.97}, {"part": "Cl", "count": 1, "distances_Å": {"Rh–Cl": 2.327}, "Hirshfeld_charge_e": -0.54, "Hirshfeld_spin": 0.03}], "zero_point_energy_eV": 0.017, "harmonic_wavenumbers_cm⁻¹": "267", "atoms_Å": "Rh 0.000 0.000 0.000; Cl -1.463 -1.763 -0.410"}}], "notes_on_the_results": {"doubts": ["ωB97M-V is 0.40 eV from CCSD(T) for e⁻ + RhCl → Rh⁻ + Cl, so the main value is unsure.", "In ωB97M-V, RhCl⁻ is a mixture of spins (⟨S²⟩ is 1.00, against 0.75 for a pure doublet), and no energy is corrected for that.", "The doublet of Rh lies too close to its quartet to be sure of its spin.", "In ωB97M-V, RhCl⁻ at the neutral's structure is a mixture of spins (⟨S²⟩ is 0.94, against 0.75 for a pure doublet), and no energy is corrected for that."]}, "run_times": ["ωB97X-D3(BJ) relaxations of a neutral species, with its vibrations, and its single points in four functionals and with spin–orbit coupling, and its ions at that structure, its Hartree–Fock orbitals and its dipole in small fields, in PySCF, 3 runs (1 to 2 atoms): 20 to 528 s each on 4 vCPUs (AMD EPYC).", "CCSD(T) in a quadruple-zeta basis, in PySCF, 3 runs (2 atoms): 104 to 397 s each on 8 vCPUs (AMD EPYC, Intel Xeon).", "ωB97X-D3(BJ) relaxations of a cation, with its vibrations, and its single points in four functionals and with spin–orbit coupling, in PySCF, 3 runs (1 to 2 atoms): 14 to 394 s each on 4 vCPUs (AMD EPYC).", "ωB97X-D3(BJ) relaxations of an anion, with its vibrations, and its single points in four functionals and with spin–orbit coupling, in PySCF, 3 runs (1 to 2 atoms): 13 to 334 s each on 4 vCPUs (AMD EPYC).", "CCSD(T) in a quadruple-zeta basis, in PySCF, 6 runs (1 atoms): 6 to 63 s each on 4 vCPUs (AMD EPYC)."]}